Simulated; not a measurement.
{"formula": "BaLa", "space_group": "P4/nmm", "property": "relaxed structure and formation energy", "method": {"name": "r²SCAN", "program": "dft", "known_error": "On alloys and other crystals with few anions or none in our tests, it missed measured formation enthalpies by 0.05 eV per atom and volumes by 1.5% on average. Its competing phases and elements may have used any of our builds. Put on one zero, their energies agreed within 0.13 meV per atom in nine of ten, but about one magnetic run in fifty ended in another state."}, "notes": ["A learned potential took the relaxation's first steps, and DFT finished it. No distortion of lower symmetry was looked for, except any that an order of spins or orbitals brings, so the crystal may be unstable against one.", "The hull is built from a list of measured and predicted phases of these elements, in the same method. Most of those were relaxed by a learned potential and then loosely by DFT, which in a few left the potential's cell as it was.", "The states at the Fermi level are averaged over about 0.1 eV.", "r²SCAN can give a metal moments that are too large, or that the real one lacks, and can choose the wrong order."], "structure": {"origin_choice": 2, "cell": {"a": 4.102, "c": 11.849}, "sites": [["Ba", "2c", 0.25, 0.25, 0.154], ["La", "2c", 0.25, 0.25, 0.6009]], "relaxed_in": "r²SCAN", "before_relaxation": {"source": "a calculated one from the Alexandria database", "space_group": "P4/nmm", "origin_choice": 2, "cell": {"a": 3.986, "c": 11.934}, "sites": [["Ba", "2c", 0.25, 0.25, 0.1496], ["La", "2c", 0.25, 0.25, 0.5963]]}}, "values": {"formation_energy_eV_per_atom": 0.086, "energy_above_hull_meV_per_atom": 86, "cohesive_energy_eV_per_atom": 2.9, "band_gap_eV": 0.0, "states_at_fermi_level_per_eV_per_atom": 1.21, "unenhanced_sommerfeld_coefficient_mJ_per_K2_per_mol_of_atoms": 2.86, "density_g_per_cm3": 4.6, "volume_Å3_per_atom": 49.85, "magnetic_order": "ferromagnetic", "kind_of_order_is_decided_in_this_method": true, "net_moment_μB_per_formula_unit": 0.1, "dimensions_of_bonding": 3, "is_polar": false, "nearest_neighbours_Å": {"La–La": 3.76, "Ba–Ba": 4.1}, "neighbours": {"Ba": "8 Ba (4 at 4.10 and 4 at 4.66 Å) and 4 La at 4.11 Å", "La": "8 La (4 at 3.76 and 4 at 4.10 Å) and 4 Ba at 4.11 Å [cuboctahedron]"}, "lowest_mixture_of_other_formulas": [{"formula": "Ba", "share_of_atoms": 0.5}, {"formula": "La", "share_of_atoms": 0.5}], "energy_above_that_mixture_meV_per_atom": 86}, "notes_on_the_results": {"notes": ["The formation energy is relative to bcc Ba and double hcp La.", "Another structure of this formula, one built by analogy with a form of LaMg, in space group Pmma, lies 48 meV per atom above the crystal."]}, "run_times": {"relaxation_and_ground_state": ["The learned potential PET-MAD, first guess at the structure, which DFT may not use (4 atoms): 13 s on 4 vCPUs (AMD EPYC).", "r²SCAN single point, 9 runs: from 9 s (4 atoms, 144 k-points, light settings) to 78 s (8 atoms, 72 k-points, spin-polarised, light settings) on 4 vCPUs (Intel Xeon), summing to 5.8 min.", "r²SCAN single point (16 atoms, 64 k-points, spin-polarised, light settings): 82 s on 16 vCPUs (Intel Xeon).", "r²SCAN relaxation, 2 runs (4 atoms, spin-polarised): 68 s (196 k-points, 7 steps) and 2.8 min (243 k-points, 6 steps) on 4 vCPUs (Intel Xeon).", "r²SCAN relaxation, 3 runs (spin-polarised): from 95 s (4 atoms, 1,152 k-points, 5 steps) to 3.7 min (8 atoms, 576 k-points, 6 steps) on 16 vCPUs (Intel Xeon), summing to 8.7 min.", "r²SCAN single point with band energies (4 atoms, 1,152 k-points, bands at 130 k-points, spin-polarised): 23 s on 16 vCPUs (AMD EPYC).", "Together these used 3.4 vCPU-hours."]}}